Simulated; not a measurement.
{"formula": "Ca4Sb2O", "space_group": "I4/mmm", "property": "effective masses", "method": {"name": "r²SCAN+rVV10 without spin–orbit coupling or phonons, as the bare bands' conductivity masses, averaged over each edge's carriers at 300 K", "program": "The DFT code and BoltzTraP2 26.3.1", "known_error": "In our tests against HSE06 with spin–orbit coupling, r²SCAN's mean masses were 8% off for the electrons of 12 semiconductors and 13% off for the holes of nine, which were mostly too light."}, "notes": ["A carrier's mass is the harmonic mean over directions.", "The distance to the next band is the least at one k-point, among the states within 0.1 eV of the edge.", "Spin–orbit coupling on its heavy atoms can change the masses markedly.", "Spin–orbit coupling splits a degenerate valence top, and can make the holes' density-of-states mass lighter.", "Coordinates of k are in the reciprocal axes of the conventional cell.", "The remaining notes are on the crystal's structure and ground state.", "The gap in r²SCAN+rVV10 is typically 20 to 30% too narrow, by our tests.", "With spin–orbit coupling a gap in r²SCAN+rVV10 is usually too narrow, so it needn't be nearer the real one than the gap without."], "values": {"electron_mass_mₑ": 0.26, "electron_masses_by_direction_mₑ": {"in the ab plane": 0.19, "along c": 1.1}, "electron_density_of_states_mass_mₑ": 0.32, "effective_density_of_conduction_states_at_300_K_per_cm3": 4.6e+18, "conduction_bottom_at": "zone-boundary point k = (0, 0, 1)", "distance_to_the_next_conduction_band_eV": 0.52, "hole_mass_mₑ": 0.47, "hole_masses_by_direction_mₑ": {"in the ab plane": 0.41, "along c": 0.65}, "hole_density_of_states_mass_mₑ": 0.88, "effective_density_of_valence_states_at_300_K_per_cm3": 2.1e+19, "valence_top_at": "Γ", "distance_to_the_next_valence_band_eV": 0.0}, "structure": {"cell": {"a": 4.669, "c": 16.207}, "sites": [["Ca", "4c", 0, 0.5, 0], ["Ca", "4e", 0, 0, 0.1651], ["Sb", "4e", 0, 0, 0.3607], ["O", "2a", 0, 0, 0]], "relaxed_in": "r²SCAN+rVV10", "starting_structure": "a measured one from the Crystallography Open Database"}, "ground_state": {"method": "r²SCAN+rVV10", "program": "dft", "energy_above_hull_meV_per_atom": 0, "magnetic_order": "none"}, "notes_on_the_results": {"notes": ["Two bands meet at the valence top."]}, "run_times": {"this_property": ["r²SCAN+rVV10 single point with band energies, 2 runs (7 atoms, 75 k-points): 15 s (bands at 48 k-points) and 19 s (bands at 75 k-points) on 4 vCPUs (Intel Xeon).", "r²SCAN+rVV10 single point with band energies, 4 runs (7 atoms, 75 k-points): from 10 s (bands at 148 k-points) to 14 s (bands at 320 k-points) on 16 vCPUs, summing to 49 s.", "BoltzTraP2, band interpolation and Boltzmann transport (7 atoms, 4 bands, 458 irreducible k-points): 22 s on 4 vCPUs (AMD EPYC).", "Together these used 17 vCPU-minutes."]}}